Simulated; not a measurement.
{"formula": "Ir2CrSi", "space_group": "I4/mmm", "property": "magnetocrystalline anisotropy and orbital moments", "method": {"name": "r²SCAN with spin–orbit coupling, in the projected form, by second variation, summed by tetrahedra", "program": "dft", "known_error": "On 20 ferromagnetic metals in our tests, given their measured structures and orders, it had the measured easy direction for 16 and the anisotropy constant within a factor of two for 10, but another order can reverse its sign. r²SCAN has no unique form for spins that can tilt. On 60 random magnets with small cells, in the DFT code but with smearing, older PAW data and coarser k-meshes, the spin–orbit part in its multicollinear form, which we trust less, differed from the projected form's by a median of 21%, and had the other sign for 6. In the projected form, second variation came within 10% of self-consistent runs for 56 of the 58 of those that had both."}, "notes": ["With so heavy an element, second variation can be a third off a self-consistent result.", "The anisotropy is for 0 K, and includes the dipolar energy. We haven't tested the orbital moments against measurements.", "The remaining notes are on the crystal's structure and ground state.", "r²SCAN puts the magnetic metals Cr, Fe and Co too low in energy beside many of their compounds, so one that has been made can seem unstable, most of all where that element is among its competing phases.", "r²SCAN can give a metal moments that are too large, or that the real one lacks, and can choose the wrong order."], "values": {"anisotropy_constant_MJ_per_m3": -16.4, "anisotropy_energy_meV_per_magnetic_atom": -5.4, "easy_plane_at_right_angles_to": "c", "direction_is_clear_of_the_k_point_error": true, "orbital_moments_μB": {"spins along c": {"Cr": 0.045, "Si": 0.001}, "spins along a": {"Cr": 0.08, "Si": 0.002}}}, "structure": {"cell": {"a": 3.903, "c": 6.971}, "sites": [["Ir", "4d", 0, 0.5, 0.25], ["Cr", "2a", 0, 0, 0], ["Si", "2b", 0, 0, 0.5]], "relaxed_in": "r²SCAN", "starting_structure": "a calculated one from the Alexandria database"}, "ground_state": {"method": "r²SCAN", "program": "dft", "energy_above_hull_meV_per_atom": 47, "magnetic_order": "antiferromagnetic"}, "notes_on_the_results": {"notes": ["In the calculated order, spins are parallel out to 3.90 Å, and opposed in all of the Cr–Cr pairs at 4.45 Å and in none at 5.52 Å. The real crystal's pattern can be another.", "Spin–orbit coupling is added to the collinear state by second variation. In r²SCAN the spin moments within atomic spheres are Cr ±2.55, Si ±0.06 μB.", "The spins lie in the plane at right angles to c. Along c they cost 5.44 meV per magnetic atom more, so K = −16.40 MJ/m³, to within about 0.23 from the k-points and how they are summed.", "In meV per magnetic atom, the energy along a less that along c is made of −5.30 from spin–orbit coupling in second variation with smearing, −0.10 from removing the smearing and −0.04 from the dipolar fields between the atoms (without a sample's shape). Half the change in each element's spin–orbit energy is Ir −5.50, Cr +0.15, Si +0.01. That splits what two elements cause together equally between them, and would add up to the first part if second order were exact.", "Orbital moments are means over a site's atoms, projected on orthogonalised (Löwdin) atomic orbitals, in second variation, and positive where parallel to the atom's spin.", "The dipolar part is summed over the spin density of the run without spin–orbit coupling. It leaves out each atom's field on itself, taking an atom to be all the points that lie nearest to it.", "In its projected form, r²SCAN sees the spin density only along the direction that is being tested, so a tilt of the spins away from that direction has no exchange field.", "The finest k-mesh has 3,456 points. The directions' energies are summed on it by tetrahedra, which have no smearing but converge more slowly with the k-mesh. The density, the spin and orbital moments and the elements' shares have a Gaussian smearing of 0.1 eV. The PAW data and the cutoff, of 627 eV, are the defaults of the DFT code."]}, "run_times": {"this_property": ["r²SCAN single point (8 atoms, 432 k-points, spin-polarised): 46 s on 4 vCPUs (Intel Xeon).", "NumPy and SciPy, dipolar sum over the spin density: 7 s on 4 vCPUs (Intel Xeon).", "r²SCAN single point with force-theorem magnetic anisotropy, continued from the converged state (8 atoms, 432 k-points, 3,456-point k-mesh for the non-self-consistent bands, spin-polarised): 5.7 min on 4 vCPUs (Intel Xeon).", "Together these used 26 vCPU-minutes."]}}